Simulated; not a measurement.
{"formula": "LaMgSn", "space_group": "P4/nmm", "property": "Mössbauer parameters", "of": {"nucleus": "119Sn"}, "method": {"name": "r²SCAN", "program": "dft", "known_error": "In our tests its isomer shifts missed 27 measured ones by 0.12 mm/s on average, and its splittings were typically a quarter off, and too large for tin(II)."}, "notes": ["The parameters are for atoms at rest. Velocities are for the γ ray of 23.87 keV. The splitting has the sign of eQVzz, for the excited level's tabulated quadrupole moment Q of −132 mb (Stone, IAEA, INDC(NDS)-0833, 2021).", "The hyperfine field rests on the calculated magnetic order, leaves out its orbital and dipolar parts, and isn't given as a value. At Sb in Pd₂MnSb it was 15% too large (Phys. Rev. C 13, OSTI 7362589).", "The isomer shift is against CaSnO₃ or SnO₂, from the density at the nucleus by a straight line that is fitted to the measured shifts of 27 sites. How well it ranks similar crystals hasn't been tested.", "Spin–orbit coupling is left out, which can move the gradients at and beside Sn. In our tests it moved some heavy elements' by next to nothing, and Bi's in Bi₂Se₃ by over half.", "The gradients are those of the magnetic state, whose order, uneven filling of the orbitals or slight distortion can give a site a gradient or an asymmetry that the structure's symmetry forbids.", "The remaining notes are on the crystal's structure and ground state.", "r²SCAN can give a metal moments that are too large, or that the real one lacks, and can choose the wrong order."], "values": {"sites": {"Sn": {"isomer_shift_mm_per_s": 1.84, "quadrupole_splitting_mm_per_s": -0.67, "Vzz_1e21_V_per_m2": 8.04, "asymmetry": 0, "Vzz_axis": "along c", "contact_hyperfine_field_T": null}}}, "structure": {"origin_choice": 2, "cell": {"a": 4.581, "c": 8.151}, "sites": [["La", "2c", 0.25, 0.25, 0.3506], ["Mg", "2a", 0.75, 0.25, 0], ["Sn", "2c", 0.25, 0.25, 0.7683]], "relaxed_in": "r²SCAN", "starting_structure": "a calculated one from the Alexandria database"}, "ground_state": {"method": "r²SCAN", "program": "dft", "energy_above_hull_meV_per_atom": 16, "magnetic_order": "ferromagnetic"}, "notes_on_the_results": {"notes": ["At Sn the calculation gives a contact hyperfine field of −2.4 T, counted as positive along the crystal's net spin moment.", "By Löwdin's projections, Sn's valence shell holds 1.49 s and 3.70 p electrons, of which the p orbital along the axis of Vzz holds 1.22 electrons, and the two across it 1.24 each on average. These counts move charge from anions to cations, so they compare only between sites with like neighbours, and to about 0.03 electron. In our tests an imbalance of under 0.2 electron followed the gradient poorly. In a few test crystals an s electron was worth about +3.6 mm/s of shift, and a p electron −0.4.", "The remaining notes are on the crystal's structure and ground state.", "The crystal lies 16 meV per atom above another structure of this formula, one built by analogy with a form of PrMgSn, in space group I4/mmm."]}, "run_times": {"this_property": ["r²SCAN single point with electric field gradients, 2 runs (6 atoms, spin-polarised): 14 s (1,152 k-points) and 75 s (2,268 k-points) on 16 vCPUs.", "r²SCAN single point (6 atoms, 512 k-points, spin-polarised): 1.9 min on 4 vCPUs (Intel Xeon).", "Together these used 31 vCPU-minutes."]}}